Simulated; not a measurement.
{"property": "capture of carriers at a defect's level", "host": "silicon", "formula": "Si", "space_group": "Fd-3m", "defect": "In on a site of Si next to In on a site of Si", "symbol": "In_Si–In_Si", "level": "(0/-1)", "series": ["Capture at the levels of In_Si–In_Si in silicon", "Capture at the (0/-1) level of In_Si in silicon, alone and with a neighbouring defect"], "method": "Every value is calculated by DFT, and not measured, in our plane-wave PAW DFT code. Each is under its method's name: the screened hybrid HSE06; DD-r²SCAN, which is r²SCAN with a share of 1/ε∞ = 0.089 of unscreened exact exchange; the middle-range hybrid HISS; or plain r²SCAN, whose gap is too narrow. The cell has 216 sites, on r²SCAN's lattice, with a shifted 2×2×2 k-mesh and smooth cutoffs centred on 300 eV (HSE06 and HISS) and 360 eV (DD-r²SCAN and r²SCAN). Each charge's start came from a search of many sites, shapes and spins in r²SCAN and HSE06, on an earlier build. HSE06 relaxed those starts. To find two states that a downhill path joins, one charge's structure is then given the other charge and relaxed. Each method relaxed both states at those spins, and followed each along the line through the minima, with closed shells kept unpolarised. Lower electronic states were searched for at both minima's structures, and not at the other points. The points take a looser SCF tolerance than the default, which moved a test's energy by under 0.2 meV. Where the carrier leaves its orbital on the defect, the difference of the two curves is extended as a straight line. Levels have Kumagai and Oba's correction (Phys. Rev. B 89, 195205), and count from that method's own band edges. Cross-sections follow Alkauskas, Yan and Van de Walle (Phys. Rev. B 90, 075202), on each method's anharmonic curves. All take HSE06's electron–phonon coupling with the bands within 26 meV of the edge, uncorrected for the cell's charge, and a point charge's Sommerfeld factor at HSE06's harmonic mean mass. That analysis is by our own code. There is no spin–orbit coupling, dispersion term, vibrational entropy or narrowing of the gap by vibrations.", "lab_check": {"result": "This kind missed most of the marks that were set before it was compared with measurements. Only its levels passed. The figures are HSE06's, mostly for Si, Ge and GaN, and no gate oxide or silicon nitride was checked.", "levels": "Passed in HSE06 and DD-r²SCAN, and missed in the other two. 55 of 57 were found, and missed by 0.13 eV on average (10% of the gap), and by up to 0.67. DD-r²SCAN's missed by 0.13, HISS's by 0.18 and r²SCAN's by 0.28. Differences within a host missed by 0.14 eV, which is 90% of their mean size, though those over 0.2 eV had the right sign in 93% of pairs. The only three in oxides (Ga₂O₃ and ZnO) were all about 0.4 eV too shallow (34 to 71% of their depth). HSE06's gaps of GaN and AlN are 8% too narrow, and the other hybrids' 5 to 16% too wide. Oxides' gaps may be further off.", "relaxation_energies": "Missed. 20 were too large by 0.17 eV on average (53% of the measured mean), as an offset and not a factor, and the other hybrids' were larger still. In GaN about 0.07 eV of that comes from how the measured ones are defined. Changes within a host were good to 28%, and those over 0.1 eV had the right sign in 96% of pairs. Ten phonon energies were 37% too low, largely as they leave out the ions beyond the cell.", "light": "Missed. All 16 energies were too low, by 0.45 eV on average (17%; DD-r²SCAN's missed by 12% and HISS's by 11%) and by up to 1.3 in ZnO, though changes over 0.2 eV within a host all had the right sign. Ten widths in GaN were within 11% on average, but their order was unreliable.", "cross_sections": "Missed badly. 30 of 44 got a value. The 16 that release under three times their relaxation energy were off by a median factor of 10, and by up to 10⁵. The other 14 were off by a median factor of about 6,000, and by up to 10¹⁰ or more, nearly all too low, as were all 7 at attractive centres.", "barriers": "Missed. The cross-sections' own had a value for only 11, which missed by 0.02 eV on average, or as much as their size. Of the 16 classical barriers on the curves, 8 were under 0.1 eV, and the rest were 0.12 to 2.3 eV. So a high barrier or a small cross-section here doesn't show that the real capture is slow."}, "known_error": "A random sample, of 69 levels of 25 defects, was repeated in HSE06 in a cell about twice as large, at one k-point. In gaps over 2 eV the levels moved by 0.3% of the gap on average, the relaxation energies by 1.5% of their mean and the barriers by 5% of theirs. In narrower gaps those were 1.3%, 7% and 27%, the last mostly in a few cases. Cross-sections typically moved under twofold, but at worst by over 10⁵ (in Ge). By the later, fuller set of those repeats, about one in nine distances between the minima, and one in seven Huang–Rhys factors, moved by 10% or more. Searching 26 crossings in all coordinates changed their barriers by about 20% of their mean, and lowered 5 by over 0.1 eV. In a small cell, VASP's HSE06 repeated 172 sums of the two relaxation energies to 0.3% of their mean in the wider gaps, and to 0.5% in the narrower. In one more it ended in another electronic state, and was 55% higher. A barrier that rests on an extended curve is rough. Searching 61 defects again, with three times the random moves, found a lower state at 7 of their 183 stable charges (4%).", "definitions": "Q is the mass-weighted distance along the straight line from the higher charge's minimum (x = 0) to the lower's (x = 1). A charge's relaxation energy is its energy at the other's structure above its own minimum. Its phonon energy is from the cell's curvature along Q about that minimum, and its Huang–Rhys factor counts the phonons in its relaxation. A barrier on the curves is the least classical energy at which the two states meet, with the carrier at its band's edge. Tunnelling or a crossing off the line can make a real activation energy far lower, and a repulsive centre's field adds to it. Marcus's is (released − λ)²/4λ, for the mean relaxation energy λ, where the two are within twofold. A capture is inverted if it releases more than the final charge's relaxation energy. Light's energies are vertical ones, between the level and that band's edge. They're given where they lie in the gap and both charges keep the carrier on the defect, and don't show that it glows. A width is at half height, for a Gaussian. It takes one vibration along the line for all those in the cell, and so is narrower than they would give wherever soft and stiff ones both take part. A cross-section is for direct capture by many phonons alone, into one final structure, and is the coefficient over √(3kT/m), with the density-of-states mass. It leaves out capture through excited or hydrogen-like states, other vibrations, Auger capture and light, so a real one can be far larger. The carrier is taken to be in its band, though many oxides trap holes by themselves. A host's atom between the sites, with an empty site beside it, has sometimes just swung aside by about 1 Å, with its bonds whole. A small v is a vacancy.", "notes_with_values_in_HSE06_unless_they_name_another_method": ["Some of these results are doubtful; see the notes after them."], "band_gap_eV": {"HSE06": 1.14, "DD-r²SCAN": 1.15, "HISS": 1.42, "r²SCAN": 0.77}, "level_above_valence_band_eV": {"HSE06": 0.8, "DD-r²SCAN": 0.74, "HISS": 0.94, "r²SCAN": 0.56}, "distance_between_the_minima_u½Å": {"HSE06": 2.16, "DD-r²SCAN": 2.03, "HISS": 2.31, "r²SCAN": 1.82}, "longest_move_of_an_atom_Å": {"HSE06": 0.13, "DD-r²SCAN": 0.12, "HISS": 0.14, "r²SCAN": 0.1}, "states": [{"charge": 0, "net_spin_μB": 0, "structure_in_HSE06": "One In lies 0.35 Å from a 4-fold site of Si, with 3 Si at 2.50 Å and 1 In at 3.06 Å. One In lies 0.35 Å from a 4-fold site of Si, with 3 Si at 2.50 Å and 1 In at 3.06 Å. Those two atoms are 3.06 Å apart.", "relaxation_energy_eV": {"HSE06": 0.17, "DD-r²SCAN": 0.16, "HISS": 0.2, "r²SCAN": 0.13}, "phonon_energy_meV": {"HSE06": 17, "DD-r²SCAN": 17, "HISS": 17, "r²SCAN": 18}, "Huang_Rhys_factor": {"HSE06": 10.0, "DD-r²SCAN": 9.2, "HISS": 12.0, "r²SCAN": 7.4}}, {"charge": -1, "net_spin_μB": 1, "structure_in_HSE06": "One In lies on a 4-fold site of Si, with 3 Si at 2.50 Å and 1 In at 2.81 Å. One In lies on a 4-fold site of Si, with 3 Si at 2.50 Å and 1 In at 2.81 Å. Those two atoms are 2.81 Å apart.", "relaxation_energy_eV": {"HSE06": 0.2, "DD-r²SCAN": 0.19, "HISS": 0.23, "r²SCAN": 0.15}, "phonon_energy_meV": {"HSE06": 20, "DD-r²SCAN": 21, "HISS": 21, "r²SCAN": 21}, "Huang_Rhys_factor": {"HSE06": 9.6, "DD-r²SCAN": 8.9, "HISS": 11.0, "r²SCAN": 7.3}}], "electron_capture": {"reaction": "In_Si–In_Si(0) + e⁻ → In_Si–In_Si(-1)", "centre": "neutral", "energy_released_eV": {"HSE06": 0.33, "DD-r²SCAN": 0.41, "HISS": 0.48, "r²SCAN": 0.21}, "barrier_rests_on_an_extended_curve_in": "HSE06, DD-r²SCAN and r²SCAN", "barrier_on_the_curves_eV": {"HSE06": 0.02, "DD-r²SCAN": 0.06, "HISS": 0.07, "r²SCAN": 0.0}, "Marcus's_barrier_eV": {"HSE06": 0.03, "DD-r²SCAN": 0.08, "HISS": 0.08, "r²SCAN": 0.01}, "emitted_light_eV": {"HSE06": 0.14, "DD-r²SCAN": 0.22, "HISS": 0.25, "r²SCAN": 0.06}, "its_width_at_0_K_eV": {"DD-r²SCAN": 0.14, "HISS": 0.15}, "absorbed_light_that_frees_the_carrier_eV": {"HSE06": 0.51, "DD-r²SCAN": 0.56, "HISS": 0.68, "r²SCAN": 0.34}, "direct_multiphonon_cross_section_at_300_K_cm²": {"HSE06": 7.4e-17, "DD-r²SCAN": 2.5e-17, "HISS": 2.3e-17, "r²SCAN": 9e-17}, "its_range_among_the_hybrids_in_decades": 0.5, "in_HSE06": {"coupling_eV_per_u½Å": 0.0016, "coupling_taken_at": "In_Si–In_Si(-1)", "Sommerfeld_factor_at_300_K": 1.0, "coefficient_at_300_K_cm³_per_s": 1.5e-09, "cross_section_cm²": {"150 K": 6.8e-17, "450 K": 6.8e-17}, "its_activation_energy_near_300_K_eV": 0.0}}, "hole_capture": {"reaction": "In_Si–In_Si(-1) + h⁺ → In_Si–In_Si(0)", "centre": "attractive", "energy_released_eV": {"HSE06": 0.8, "DD-r²SCAN": 0.74, "HISS": 0.94, "r²SCAN": 0.56}, "barrier_rests_on_an_extended_curve_in": "HSE06, DD-r²SCAN, HISS and r²SCAN", "barrier_on_the_curves_eV": {"HSE06": "1.4 to over 2.5, by where the extension begins", "DD-r²SCAN": "0.9 to over 2.5, by where the extension begins", "HISS": "1.7 to over 2.5, by where the extension begins", "r²SCAN": "0.5 to over 2.5, by where the extension begins"}, "Marcus's_barrier_eV": {"HSE06": 0.52, "DD-r²SCAN": 0.47, "HISS": 0.6, "r²SCAN": 0.31}, "emitted_light_eV": {"HSE06": 0.63, "DD-r²SCAN": 0.58, "HISS": 0.74, "r²SCAN": 0.43}, "its_width_at_0_K_eV": {"HSE06": 0.13, "DD-r²SCAN": 0.12, "HISS": 0.14, "r²SCAN": 0.11}, "absorbed_light_that_frees_the_carrier_eV": {"HSE06": 1.0, "DD-r²SCAN": 0.93, "HISS": 1.17, "r²SCAN": 0.72}, "no_cross_section": "The curves give none."}, "agreement_between_methods": {"the_level_lies": {"in the gap's upper half": "HSE06, DD-r²SCAN, HISS and r²SCAN"}, "the_electron's_capture_is": {"inverted": "HSE06, DD-r²SCAN, HISS and r²SCAN"}, "the_hole's_capture_is": {"inverted": "HSE06, DD-r²SCAN, HISS and r²SCAN"}, "range_of_λ_among_the_hybrids_as_percent_of_its_mean": 23}, "atoms_in_HSE06": {"orbital_that_takes_the_carrier": "By Löwdin's projections at x = 0.5 and one k-point, which can make like atoms differ, it has 26% on In1 (mostly p) and 26% on In2 (mostly p), and 8% on the half of the atoms that is furthest from the defect.", "bonds_and_near_distances_that_change_most_Å_from_0_to_-1": ["In1–In2 3.063 → 2.806", "Si11–Si1 2.366 → 2.340", "Si10–Si3 2.366 → 2.340", "Si2–Si9 2.366 → 2.340", "Si6–Si7 2.366 → 2.340", "Si8–Si5 2.366 → 2.340"], "columns": "atom | place at x = 0, in Å from the defect's middle | move to x = 1, in Å | moments at x = 0 and 1, in μB", "nearest_atoms": ["In1 | -0.88 0.88 0.88 | 0.07 -0.07 -0.07 | 0.00 0.23", "In2 | 0.88 -0.88 -0.88 | -0.07 0.07 0.07 | 0.00 0.23", "Si1 | 2.14 0.88 -2.14 | 0.01 -0.05 -0.01 | 0.00 0.03", "Si2 | 2.13 -2.14 0.88 | 0.01 -0.01 -0.05 | 0.00 0.03", "Si3 | -0.88 -2.13 -2.13 | 0.05 -0.01 -0.01 | 0.00 0.03", "Si4 | -2.14 -0.88 2.14 | -0.01 0.05 0.01 | 0.00 0.03", "Si5 | -2.14 2.13 -0.88 | -0.01 0.01 0.05 | 0.00 0.03", "Si6 | 0.88 2.13 2.13 | -0.05 0.01 0.01 | 0.00 0.03", "Si7 | -0.65 3.41 3.41 | 0.00 0.01 0.01 | 0.00 0.03", "Si8 | -3.42 3.42 0.65 | -0.01 0.01 0.00 | 0.00 0.03", "Si9 | 3.42 -3.42 -0.65 | 0.01 -0.01 0.00 | 0.00 0.03", "Si10 | 0.65 -3.42 -3.42 | 0.00 -0.01 -0.01 | 0.00 0.03", "Si11 | 3.42 -0.65 -3.42 | 0.01 0.00 -0.01 | 0.00 0.03"]}, "curves_in_HSE06": {"columns": "x | Q in u½Å | the cell's energy in eV above its own minimum, of In_Si–In_Si(0) | of In_Si–In_Si(-1). Brackets mark a point that the curve leaves out, as one charge's electrons are changing their state there or before it, and a dash one that wasn't obtained.", "points": ["-4.17 | -9.02 | 2.601 | –", "-3.05 | -6.61 | 1.401 | –", "-1.98 | -4.28 | 0.594 | (1.155)", "-0.92 | -1.99 | 0.132 | (0.608)", "0.00 | 0.00 | 0.000 | 0.195", "0.25 | 0.54 | 0.010 | 0.115", "0.50 | 1.08 | 0.041 | 0.053", "0.75 | 1.62 | 0.095 | 0.014", "1.00 | 2.16 | 0.173 | 0.000", "1.80 | 3.90 | 0.625 | 0.176", "2.44 | 5.28 | 1.284 | 0.657", "2.99 | 6.47 | (2.130) | 1.463", "3.50 | 7.56 | (3.203) | 2.635"]}, "host_crystal": {"primitive_cell_Å": ["0.0000 2.7221 -2.7221", "-2.7221 -2.7221 0.0000", "0.0000 2.7221 2.7221"], "supercell_matrix": [[-3, -6, -3], [-3, 0, 3], [-3, 0, -3]], "nearest_image_Å": 16.3, "means_over_directions_in_HSE06": {"optical_permittivity": 11.22, "static_permittivity": 11.2}, "masses_of_one_band_and_valley_in_HSE06": {"electron": {"density_of_states": 0.32, "harmonic_mean": 0.26}, "hole": {"density_of_states": 0.57, "harmonic_mean": 0.22}}}, "notes_on_the_results": {"notes_with_values_in_HSE06_unless_they_name_another_method": ["In HSE06, DD-r²SCAN, HISS and r²SCAN the range of the hole's barrier includes an extension from a point at which two orbitals seem to mix, which tends to be too high."]}, "run_times": ["HSE06 relaxation and search for lower electronic states in our DFT code, 3 runs (216 atoms): 27 to 35 s each on one H100.", "HSE06 in our DFT code: both charges' relaxations, the points of both curves, and the searches for lower electronic states (216 atoms): 280 s on one H100.", "HSE06 relaxation of the perfect supercell, and band edges in the primitive cell, in our DFT code (216 atoms): 23 s on one H200.", "HSE06 electron–phonon couplings with the band edges in our DFT code (216 atoms): 216 s on one H100.", "DD-r²SCAN in our DFT code: both charges' relaxations, the points of both curves, and the searches for lower electronic states (216 atoms): 440 s on one H100.", "DD-r²SCAN relaxation of the perfect supercell, and band edges in the primitive cell, in our DFT code (216 atoms): 19 s on one H200.", "HISS in our DFT code: both charges' relaxations, the points of both curves, and the searches for lower electronic states (216 atoms): 307 s on one H100.", "HISS relaxation of the perfect supercell, and band edges in the primitive cell, in our DFT code (216 atoms): 29 s on one H100.", "r²SCAN in our DFT code: both charges' relaxations, the points of both curves, and the searches for lower electronic states (216 atoms): 2,642 s on 32 vCPUs (AMD EPYC 9755).", "r²SCAN relaxation of the perfect supercell, and band edges in the primitive cell, in our DFT code (216 atoms): 34 s on 32 vCPUs (AMD EPYC)."]}